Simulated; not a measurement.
{"material": "V(110) on BaO(110) (rock salt structure)", "family": "metal films on oxides and halides", "design": {"metal": "V(110)", "substrate": "BaO(110)"}, "interface": "V(110) on BaO(110) (rock salt structure)", "metal_structure": "bcc", "model": "A clean film on a clean face, at 0 K. It is strained to a common cell with at least six of its atoms to a layer, and never to a smaller one or a multiple of that, even where the two lattices match, so it usually meets the face at many different sites. The work of adhesion is the work to part them, or twice the metal's surface energy if that is less. The contact angle follows from it by the Young–Dupré equation.", "method": "r²SCAN+rVV10 with PAW at 450 eV, in the DFT code. The learned potential PET-MAD searched for the face's reconstruction and the film's placing, and DFT relaxed the lowest that it found, with the ceramic's lower half held and the film's outer layers rigid. There is no dipole correction. Each material's crystal and surface energy, and an insulator's band edges, were calculated once beforehand, and aren't among this design's timed runs.", "check_against_measurements": {"summary": "The work of adhesion was compared with published wetting, mostly read at second hand (Harding 1970, Ogino 1973, Li 1992, Gladkikh 2015, and others). Nearly all is of liquid drops, whose works were divided by 0.78, the median ratio of the liquids' measured tensions to the calculated surface energies. On 46 pairs, changes were 0.73 J/m² off, against 0.84 for predicting none, but changes of substrate alone were no better than predicting none, and Fe, Co and Ni on silica came out about 1 J/m² too low. So the least change is supported only for a change of metal. A single contact angle, fitted to all pairs, does better, at 0.60. Pairs that reacted in the laboratory were left out, though some are allowed here, such as Ti on MgO. The angle was not scored, and the height and the barrier are unchecked. Three pairs that were found later, on Y₂O₃ and BaTiO₃, were missed by 0.4 to 0.6 J/m², and leave those figures nearly as they are. Only 16 of the listed crystals were compared, so the rest are unchecked, as are films of Sb, Bi and compounds.", "properties": {"work of adhesion": {"bar": "missed, with an error in a change of 0.73 J/m² where at most 0.45 was allowed, and 73% of signs right where 80% were needed", "least_change_taken_as_resolved": "0.8 J/m²"}}, "failed": {"a work of adhesion's change between two substrates": "an error in a change of 0.68 J/m², against a bar of 0.45 and 0.60 for predicting no change"}}, "warnings": ["A barrier below about 1 eV may be no barrier at all, since r²SCAN's Fermi level stops near its own conduction edge, which lies up to 0.8 eV below HSE06's."], "caution": "Some of these results are doubtful; see the notes after them.", "work_of_adhesion_J_per_m2": 1.97, "work_to_part_J_per_m2": 1.97, "work_to_part_before_sides_relax_J_per_m2": 3.92, "work_to_part_by_PET_MAD_J_per_m2": 1.68, "given_back_as_sides_relax_J_per_m2": {"film": 0.44, "ceramic": 1.51}, "contact_angle_degrees": 109, "metal_surface_energy_J_per_m2": 2.92, "ceramic_surface_energy_mean_of_both_faces_J_per_m2": 1.03, "first_layer_above_highest_ceramic_atom_angstrom": 1.35, "first_layer_to_nearest_ceramic_atom": {"V–Ba": {"least_angstrom": 2.81, "mean_angstrom": 3.27, "film_atoms": 17, "film_atoms_near_the_least": 7, "near_means_within_angstrom": 0.35}, "V–O": {"least_angstrom": 1.84, "mean_angstrom": 2.63, "film_atoms": 17, "film_atoms_near_the_least": 10, "near_means_within_angstrom": 0.35}}, "in_the_top_angstrom_of_a_cell_of_the_bare_face": "1 Ba and 1 O", "area_angstrom2": 107.6, "film_principal_strains": [0.0332, -0.0213], "angle_as_laid_between_film_shortest_in_plane_bond_and_face_shortest_repeat_degrees": 50.5, "k_mesh": [3, 2, 1], "electron_barrier_with_HSE06_edges_eV": -0.27, "ceramic_HSE06_gap_on_its_mesh_eV": 3.27, "barrier_range_over_the_middle_atoms_eV": 1.03, "barrier_definition": "The bulk's HSE06 conduction edge, lined up on the electrostatic potential at the slab's middle atoms, less the slab's r²SCAN+rVV10 Fermi level. The range is the span of those atoms' line-ups. That span is between single sites of a thin, relaxed slab, and isn't the mean's error. In 173 test designs the innermost atoms alone moved the mean by at most about 0.25 eV.", "bulk_HSE06_and_r2SCAN_edges_seconds_on_16_CPUs": 16, "structure_relaxed_by_PET_MAD": {"cell_angstrom": [[-7.803, 5.518, 0.0], [-3.902, -11.035, 0.0], [0.0, 0.0, 27.478]], "elements": ["Ba", "Ba", "Ba", "Ba", "Ba", "O", "O", "O", "O", "O", "Ba", "Ba", "Ba", "Ba", "Ba", "O", "O", "O", "O", "O", "Ba", "Ba", "Ba", "Ba", "Ba", "O", "O", "O", "O", "O", "Ba", "Ba", "Ba", "Ba", "Ba", "O", "O", "O", "O", "O", "Ba", "Ba", "Ba", "Ba", "Ba", "O", "O", "O", "O", "O", "V", "V", "V", "V", "V", "V", "V", "V", "V", "V", "V", "V", "V", "V", "V", "V", "V", "V", "V", "V", "V", "V", "V", "V", "V", "V", "V", "V", "V", "V", "V", "V", "V", "V", "V", "V", "V", "V", "V", "V", "V", "V", "V", "V", "V", "V", "V", "V", "V", "V", "V", "V", "V", "V", "V", "V", "V", "V", "V", "V", "V", "V", "V", "V", "V", "V", "V", "V"], "positions_angstrom": [[-5.854, -2.698, 5.5], [-5.854, 2.82, 5.5], [-1.952, -2.698, 5.5], [-5.854, -8.216, 5.5], [-9.756, -2.698, 5.5], [-5.854, -5.835, 5.7], [-5.854, -0.317, 5.7], [-9.756, -0.317, 5.7], [-1.952, -0.317, 5.7], [-9.756, -5.835, 5.7], [-7.805, -5.509, 7.325], [-7.805, 0.008, 7.325], [-3.903, -5.509, 7.325], [-3.903, 0.008, 7.325], [-3.903, -11.027, 7.325], [-7.805, -2.773, 7.235], [-7.805, 2.745, 7.235], [-3.903, -2.773, 7.235], [-3.903, 2.745, 7.235], [-3.903, -8.291, 7.235], [-5.852, -2.759, 9.32], [-5.852, 2.759, 9.32], [-1.951, -2.759, 9.32], [-5.852, -8.277, 9.32], [-9.754, -2.759, 9.32], [-5.852, -5.518, 9.32], [-5.852, -0.0, 9.32], [-1.951, -5.518, 9.32], [-1.951, -0.0, 9.32], [-9.754, -5.518, 9.32], [-7.934, -5.493, 11.203], [-7.753, -0.016, 11.134], [-3.935, -5.498, 11.119], [-3.79, -0.01, 11.233], [-3.919, -11.024, 11.314], [-7.767, -2.757, 11.223], [-7.805, 2.638, 11.213], [-3.945, -2.784, 11.229], [-3.904, 2.758, 11.228], [-3.899, -8.19, 11.206], [-5.865, -2.759, 13.162], [-5.835, 2.757, 13.046], [-1.944, -2.801, 13.018], [-5.865, -8.197, 13.041], [-9.752, -2.705, 13.006], [-5.775, -5.403, 14.273], [-6.019, 0.024, 14.176], [-9.115, -0.21, 14.224], [-1.848, -0.009, 13.187], [-9.912, -5.463, 13.206], [-20.482, -8.616, 15.837], [-19.235, -6.141, 15.435], [-17.93, -4.023, 15.749], [-20.331, -12.785, 15.854], [-18.927, -10.644, 15.549], [-17.606, -8.244, 16.007], [-16.343, -5.85, 15.5], [-14.859, -3.73, 15.829], [-17.269, -12.47, 15.753], [-16.065, -10.313, 15.533], [-14.742, -7.912, 15.794], [-13.486, -5.572, 15.02], [-15.645, -14.518, 15.811], [-14.329, -11.963, 15.537], [-20.806, -4.304, 15.691], [-19.55, -1.929, 15.833], [-21.714, -10.92, 15.037], [-22.051, -8.724, 17.704], [-20.704, -6.414, 17.685], [-19.357, -4.159, 17.736], [-17.966, -1.874, 17.74], [-20.458, -10.69, 17.696], [-19.106, -8.401, 17.763], [-17.736, -6.09, 17.712], [-16.362, -3.876, 17.762], [-18.828, -12.619, 17.766], [-17.485, -10.387, 17.734], [-16.108, -8.054, 17.767], [-14.755, -5.787, 17.677], [-17.232, -14.604, 17.726], [-15.838, -12.303, 17.717], [-14.524, -10.036, 17.712], [-13.16, -7.724, 17.729], [-11.746, -5.468, 17.64], [-20.589, -8.554, 19.874], [-19.212, -6.282, 19.874], [-17.835, -4.01, 19.874], [-20.36, -12.773, 19.874], [-18.983, -10.501, 19.874], [-17.606, -8.229, 19.874], [-16.229, -5.957, 19.874], [-14.852, -3.685, 19.874], [-17.376, -12.449, 19.874], [-15.999, -10.177, 19.874], [-14.622, -7.905, 19.874], [-13.245, -5.633, 19.874], [-15.77, -14.396, 19.874], [-14.392, -12.124, 19.874], [-20.819, -4.334, 19.874], [-19.442, -2.062, 19.874], [-21.966, -10.826, 19.874], [-22.081, -8.716, 21.978], [-20.704, -6.444, 21.978], [-19.327, -4.172, 21.978], [-17.95, -1.9, 21.978], [-20.474, -10.664, 21.978], [-19.097, -8.392, 21.978], [-17.72, -6.12, 21.978], [-16.343, -3.848, 21.978], [-18.868, -12.611, 21.978], [-17.491, -10.339, 21.978], [-16.114, -8.067, 21.978], [-14.737, -5.795, 21.978], [-17.261, -14.559, 21.978], [-15.884, -12.287, 21.978], [-14.507, -10.015, 21.978], [-13.13, -7.743, 21.978], [-11.753, -5.471, 21.978]]}, "structure_relaxed_by_DFT": {"cell_angstrom": [[-7.803, 5.518, 0.0], [-3.902, -11.035, 0.0], [0.0, 0.0, 27.478]], "elements": ["Ba", "Ba", "Ba", "Ba", "Ba", "O", "O", "O", "O", "O", "Ba", "Ba", "Ba", "Ba", "Ba", "O", "O", "O", "O", "O", "Ba", "Ba", "Ba", "Ba", "Ba", "O", "O", "O", "O", "O", "Ba", "Ba", "Ba", "Ba", "Ba", "O", "O", "O", "O", "O", "Ba", "Ba", "Ba", "Ba", "Ba", "O", "O", "O", "O", "O", "V", "V", "V", "V", "V", "V", "V", "V", "V", "V", "V", "V", "V", "V", "V", "V", "V", "V", "V", "V", "V", "V", "V", "V", "V", "V", "V", "V", "V", "V", "V", "V", "V", "V", "V", "V", "V", "V", "V", "V", "V", "V", "V", "V", "V", "V", "V", "V", "V", "V", "V", "V", "V", "V", "V", "V", "V", "V", "V", "V", "V", "V", "V", "V", "V", "V", "V", "V"], "positions_angstrom": [[-5.854, -2.698, 5.5], [-5.854, 2.82, 5.5], [-1.952, -2.698, 5.5], [-5.854, -8.216, 5.5], [-9.756, -2.698, 5.5], [-5.854, -5.835, 5.7], [-5.854, -0.317, 5.7], [-9.756, -0.317, 5.7], [-1.952, -0.317, 5.7], [-9.756, -5.835, 5.7], [-7.805, -5.509, 7.325], [-7.805, 0.008, 7.325], [-3.903, -5.509, 7.325], [-3.903, 0.008, 7.325], [-3.903, -11.027, 7.325], [-7.805, -2.773, 7.235], [-7.805, 2.745, 7.235], [-3.903, -2.773, 7.235], [-3.903, 2.745, 7.235], [-3.903, -8.291, 7.235], [-5.852, -2.759, 9.32], [-5.852, 2.759, 9.32], [-1.951, -2.759, 9.32], [-5.852, -8.277, 9.32], [-9.754, -2.759, 9.32], [-5.852, -5.518, 9.32], [-5.852, 0.0, 9.32], [-1.951, -5.518, 9.32], [-1.951, 0.0, 9.32], [-9.754, -5.518, 9.32], [-7.899, -5.497, 11.237], [-7.756, -0.027, 11.205], [-3.922, -5.506, 11.102], [-3.815, -0.02, 11.262], [-3.912, -11.032, 11.236], [-7.748, -2.754, 11.172], [-7.803, 2.636, 11.14], [-3.95, -2.769, 11.17], [-3.878, 2.78, 11.168], [-3.866, -8.198, 11.147], [-5.844, -2.846, 13.133], [-5.831, 2.769, 12.965], [-1.943, -2.797, 12.972], [-5.811, -8.245, 12.976], [-9.718, -2.71, 13.013], [-5.746, -5.492, 14.26], [-6.102, 0.128, 14.193], [-9.121, -0.208, 14.235], [-1.812, -0.015, 13.16], [-9.935, -5.498, 13.15], [-20.495, -8.671, 15.814], [-19.239, -6.147, 15.433], [-17.955, -3.933, 15.684], [-20.342, -12.839, 15.809], [-18.915, -10.687, 15.544], [-17.656, -8.242, 15.943], [-16.398, -5.859, 15.49], [-14.852, -3.716, 15.807], [-17.274, -12.556, 15.699], [-16.088, -10.315, 15.552], [-14.778, -7.911, 15.741], [-13.502, -5.609, 14.997], [-15.639, -14.58, 15.813], [-14.301, -12.036, 15.566], [-20.857, -4.258, 15.647], [-19.56, -1.902, 15.803], [-21.709, -10.937, 14.985], [-22.062, -8.724, 17.688], [-20.716, -6.419, 17.632], [-19.37, -4.151, 17.671], [-17.965, -1.903, 17.72], [-20.504, -10.709, 17.635], [-19.123, -8.423, 17.718], [-17.748, -6.098, 17.637], [-16.375, -3.872, 17.706], [-18.846, -12.663, 17.709], [-17.498, -10.414, 17.663], [-16.12, -8.084, 17.706], [-14.745, -5.805, 17.614], [-17.254, -14.611, 17.718], [-15.856, -12.33, 17.669], [-14.531, -10.054, 17.666], [-13.191, -7.754, 17.692], [-11.766, -5.493, 17.586], [-20.602, -8.574, 19.763], [-19.225, -6.302, 19.763], [-17.848, -4.03, 19.763], [-20.372, -12.794, 19.763], [-18.995, -10.522, 19.763], [-17.618, -8.25, 19.763], [-16.241, -5.978, 19.763], [-14.864, -3.705, 19.763], [-17.389, -12.469, 19.763], [-16.012, -10.197, 19.763], [-14.635, -7.925, 19.763], [-13.258, -5.653, 19.763], [-15.782, -14.416, 19.763], [-14.405, -12.144, 19.763], [-20.832, -4.355, 19.763], [-19.454, -2.083, 19.763], [-21.979, -10.846, 19.763], [-22.094, -8.736, 21.867], [-20.717, -6.464, 21.867], [-19.34, -4.192, 21.867], [-17.963, -1.92, 21.867], [-20.487, -10.684, 21.867], [-19.11, -8.412, 21.867], [-17.733, -6.14, 21.867], [-16.356, -3.868, 21.867], [-18.881, -12.631, 21.867], [-17.504, -10.359, 21.867], [-16.126, -8.087, 21.867], [-14.75, -5.815, 21.867], [-17.274, -14.579, 21.867], [-15.897, -12.307, 21.867], [-14.52, -10.035, 21.867], [-13.143, -7.763, 21.867], [-11.766, -5.491, 21.867]]}, "notes_on_the_results": {"known_limit": "The size of a negative barrier is unsure. Such a value says only that this method finds no barrier, with r²SCAN+rVV10's Fermi level above even HSE06's bulk conduction edge. Electrons can then enter the ceramic and bend its bands over 1 to 3 nm, so the value depends on the depth at which it's read, which here is the middle of a thin slab. On TiO₂ and titanates, and less so on NaTaO₃ and WO₃, a negative value may come more from the line-up than from bending, as it depends on which atoms place the edge. Which atoms place the edge correctly wasn't established.", "warnings": ["The ceramic's top, from which the height is taken, is at its highest O, and 1.12 Å above the bare face's. Of the atoms in its outer 1 Å, 5 of 5 O have risen by 0.21 to 1.32 Å and 4 of 5 Ba have sunk by 0.13 to 0.17 Å. The rest have kept their heights within 0.1 Å.", "In every placing that PET-MAD tried, some atom left its layer, so this interface is not abrupt."]}, "run_times": ["search of a film's placings with PET-MAD (118 atoms): 155 s on 16 vCPUs (AMD EPYC).", "r²SCAN+rVV10 relaxation of a slab, 6 runs (50 to 118 atoms): 38 to 968 s each on 16 vCPUs (AMD EPYC, Intel Xeon).", "r²SCAN+rVV10 levels of a slab (118 atoms): 97 s on 16 vCPUs (Intel Xeon)."]}